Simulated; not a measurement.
{"property": "capture of carriers at a defect's level", "host": "crystalline InGaZnO₄, with Ga and Zn ordered in rows", "formula": "InGaZnO4", "space_group": "P2/m", "defect": "Sn on a site of In next to a vacancy of Zn", "symbol": "Sn_In–v_Zn", "level": "(0/-1)", "lies_on": "site 1 of In's 2 kinds (6 O at a mean 2.19 Å in the crystal)", "series": ["Capture at the levels of Sn_In–v_Zn in crystalline InGaZnO₄, with Ga and Zn ordered in rows", "Capture at the (0/-1) level of Sn_In in crystalline InGaZnO₄, with Ga and Zn ordered in rows, alone and with a neighbouring defect", "Capture at the (0/-1) level of v_Zn in crystalline InGaZnO₄, with Ga and Zn ordered in rows, alone and with a neighbouring defect"], "method": "Every value is calculated by DFT, and not measured, in our plane-wave PAW DFT code. Each is under its method's name: the screened hybrid HSE06; DD-r²SCAN, which is r²SCAN with a share of 1/ε∞ = 0.247 of unscreened exact exchange; the middle-range hybrid HISS; or plain r²SCAN, whose gap is too narrow. The cell has 168 sites, on r²SCAN's lattice, with one mean-value k-point and smooth cutoffs centred on 510 eV (HSE06 and HISS) and 540 eV (DD-r²SCAN and r²SCAN). Each charge's start came from a search of many sites, shapes and spins in r²SCAN and HSE06, on an earlier build. HSE06 relaxed those starts. To find two states that a downhill path joins, one charge's structure is then given the other charge and relaxed. Each method relaxed both states at those spins, and followed each along the line through the minima, with closed shells kept unpolarised. Lower electronic states were searched for at both minima's structures, and not at the other points. The points take a looser SCF tolerance than the default, which moved a test's energy by under 0.2 meV. Where the carrier leaves its orbital on the defect, the difference of the two curves is extended as a straight line. Levels have Kumagai and Oba's correction (Phys. Rev. B 89, 195205), and count from that method's own band edges. The ions beyond the cell are added, as a second vibration that a point charge displaces, to the relaxation energies, Huang–Rhys factors, light, barriers and cross-sections. Cross-sections follow Alkauskas, Yan and Van de Walle (Phys. Rev. B 90, 075202), on each method's anharmonic curves. All take HSE06's electron–phonon coupling with the bands within 26 meV of the edge, uncorrected for the cell's charge, and a point charge's Sommerfeld factor at HSE06's harmonic mean mass. That analysis is by our own code. There is no spin–orbit coupling, dispersion term, vibrational entropy or narrowing of the gap by vibrations.", "lab_check": {"result": "This kind missed most of the marks that were set before it was compared with measurements. Only its levels passed. The figures are HSE06's, mostly for Si, Ge and GaN, and no gate oxide or silicon nitride was checked.", "levels": "Passed in HSE06 and DD-r²SCAN, and missed in the other two. 55 of 57 were found, and missed by 0.13 eV on average (10% of the gap), and by up to 0.67. DD-r²SCAN's missed by 0.13, HISS's by 0.18 and r²SCAN's by 0.28. Differences within a host missed by 0.14 eV, which is 90% of their mean size, though those over 0.2 eV had the right sign in 93% of pairs. The only three in oxides (Ga₂O₃ and ZnO) were all about 0.4 eV too shallow (34 to 71% of their depth). HSE06's gaps of GaN and AlN are 8% too narrow, and the other hybrids' 5 to 16% too wide. Oxides' gaps may be further off.", "relaxation_energies": "Missed. 20 were too large by 0.17 eV on average (53% of the measured mean), as an offset and not a factor, and the other hybrids' were larger still. In GaN about 0.07 eV of that comes from how the measured ones are defined. Changes within a host were good to 28%, and those over 0.1 eV had the right sign in 96% of pairs. Ten phonon energies were 37% too low, largely as they leave out the ions beyond the cell.", "light": "Missed. All 16 energies were too low, by 0.45 eV on average (17%; DD-r²SCAN's missed by 12% and HISS's by 11%) and by up to 1.3 in ZnO, though changes over 0.2 eV within a host all had the right sign. Ten widths in GaN were within 11% on average, but their order was unreliable.", "cross_sections": "Missed badly. 30 of 44 got a value. The 16 that release under three times their relaxation energy were off by a median factor of 10, and by up to 10⁵. The other 14 were off by a median factor of about 6,000, and by up to 10¹⁰ or more, nearly all too low, as were all 7 at attractive centres.", "barriers": "Missed. The cross-sections' own had a value for only 11, which missed by 0.02 eV on average, or as much as their size. Of the 16 classical barriers on the curves, 8 were under 0.1 eV, and the rest were 0.12 to 2.3 eV. So a high barrier or a small cross-section here doesn't show that the real capture is slow."}, "known_error": "A random sample, of 69 levels of 25 defects, was repeated in HSE06 in a cell about twice as large, at one k-point. In gaps over 2 eV the levels moved by 0.3% of the gap on average, the relaxation energies by 1.5% of their mean and the barriers by 5% of theirs. In narrower gaps those were 1.3%, 7% and 27%, the last mostly in a few cases. Cross-sections typically moved under twofold, but at worst by over 10⁵ (in Ge). By the later, fuller set of those repeats, about one in nine distances between the minima, and one in seven Huang–Rhys factors, moved by 10% or more. Searching 26 crossings in all coordinates changed their barriers by about 20% of their mean, and lowered 5 by over 0.1 eV. In a small cell, VASP's HSE06 repeated 172 sums of the two relaxation energies to 0.3% of their mean in the wider gaps, and to 0.5% in the narrower. In one more it ended in another electronic state, and was 55% higher. A barrier that rests on an extended curve is rough. Searching 61 defects again, with three times the random moves, found a lower state at 7 of their 183 stable charges (4%).", "definitions": "Q is the mass-weighted distance along the straight line from the higher charge's minimum (x = 0) to the lower's (x = 1). A charge's relaxation energy is its energy at the other's structure above its own minimum. Its phonon energy is from the cell's curvature along Q about that minimum, and its Huang–Rhys factor counts the phonons in its relaxation. A barrier on the curves is the least classical energy at which the two states meet, with the carrier at its band's edge. Tunnelling or a crossing off the line can make a real activation energy far lower, and a repulsive centre's field adds to it. Marcus's is (released − λ)²/4λ, for the mean relaxation energy λ, where the two are within twofold. A capture is inverted if it releases more than the final charge's relaxation energy. Light's energies are vertical ones, between the level and that band's edge. They're given where they lie in the gap and both charges keep the carrier on the defect, and don't show that it glows. A width is at half height, for a Gaussian. It takes one vibration along the line for all those in the cell, and so is narrower than they would give wherever soft and stiff ones both take part. A cross-section is for direct capture by many phonons alone, into one final structure, and is the coefficient over √(3kT/m), with the density-of-states mass. It leaves out capture through excited or hydrogen-like states, other vibrations, Auger capture and light, so a real one can be far larger. The carrier is taken to be in its band, though many oxides trap holes by themselves. A host's atom between the sites, with an empty site beside it, has sometimes just swung aside by about 1 Å, with its bonds whole. A small v is a vacancy.", "notes_with_values_in_HSE06_unless_they_name_another_method": ["Some of these results are doubtful; see the notes after them."], "band_gap_eV": {"HSE06": 3.02, "DD-r²SCAN": 4.08, "HISS": 4.04, "r²SCAN": 1.79}, "level_above_valence_band_eV": {"HSE06": 0.85, "DD-r²SCAN": 1.54, "HISS": 1.43, "r²SCAN": 0.21}, "distance_between_the_minima_u½Å": {"HSE06": 4.0, "DD-r²SCAN": 4.2, "HISS": 4.23, "r²SCAN": 1.19}, "longest_move_of_an_atom_Å": {"HSE06": 0.28, "DD-r²SCAN": 0.29, "HISS": 0.29, "r²SCAN": 0.09}, "part_of_each_relaxation_energy_from_ions_beyond_the_cell_eV": 0.26, "states": [{"charge": 0, "net_spin_μB": 1, "structure_in_HSE06": "One Sn lies on a 6-fold site of In, with 6 O at 2.02 to 2.15 Å. A 5-fold site of Zn is empty, 3.50 Å from the Sn.", "relaxation_is_a_rough_one_from_an_extended_curve_in": "r²SCAN", "relaxation_energy_eV": {"HSE06": 0.82, "DD-r²SCAN": 1.14, "HISS": 1.39, "r²SCAN": 0.38}, "phonon_energy_meV": {"HSE06": 21, "DD-r²SCAN": 22, "HISS": 23, "r²SCAN": 26}, "Huang_Rhys_factor": {"HSE06": 30.0, "DD-r²SCAN": 44.0, "HISS": 53.0, "r²SCAN": 8.2}}, {"charge": -1, "net_spin_μB": 0, "structure_in_HSE06": "One Sn lies on a 6-fold site of In, with 6 O at 2.01 to 2.15 Å. A 5-fold site of Zn is empty, 3.50 Å from the Sn.", "relaxation_energy_eV": {"HSE06": 1.43, "DD-r²SCAN": 1.55, "HISS": 1.61, "r²SCAN": 0.42}, "phonon_energy_meV": {"HSE06": 30, "DD-r²SCAN": 31, "HISS": 32, "r²SCAN": 31}, "Huang_Rhys_factor": {"HSE06": 42.0, "DD-r²SCAN": 45.0, "HISS": 46.0, "r²SCAN": 9.0}}], "electron_capture": {"reaction": "Sn_In–v_Zn(0) + e⁻ → Sn_In–v_Zn(-1)", "centre": "neutral", "energy_released_eV": {"HSE06": 2.17, "DD-r²SCAN": 2.55, "HISS": 2.61, "r²SCAN": 1.58}, "Marcus's_barrier_eV": {"HSE06": 0.24, "DD-r²SCAN": 0.27, "HISS": 0.21, "r²SCAN": 0.87}, "emitted_light_eV": {"HSE06": 0.74, "DD-r²SCAN": 1.0, "HISS": 1.0, "r²SCAN": 1.15}, "its_width_at_0_K_eV": {"HSE06": 0.49, "DD-r²SCAN": 0.49, "HISS": 0.5, "r²SCAN": 0.37}, "absorbed_light_that_frees_the_carrier_eV": {"HSE06": 2.99, "DD-r²SCAN": 3.69, "HISS": 4.0}, "direct_multiphonon_cross_section_at_300_K_cm²": {"HSE06": 1.7e-18, "DD-r²SCAN": 1.9e-19, "HISS": 2e-19}, "its_range_among_the_hybrids_in_decades": 1.0, "in_HSE06": {"coupling_eV_per_u½Å": 0.0061, "coupling_taken_at": "Sn_In–v_Zn(0)", "Sommerfeld_factor_at_300_K": 1.0, "coefficient_at_300_K_cm³_per_s": 4.1e-11, "cross_section_cm²": {"150 K": 5.4e-19, "450 K": 3.4e-18}, "its_activation_energy_near_300_K_eV": 0.05}}, "hole_capture": {"reaction": "Sn_In–v_Zn(-1) + h⁺ → Sn_In–v_Zn(0)", "centre": "attractive", "energy_released_eV": {"HSE06": 0.85, "DD-r²SCAN": 1.54, "HISS": 1.43, "r²SCAN": 0.21}, "barrier_rests_on_an_extended_curve_in": "HSE06, DD-r²SCAN and r²SCAN", "barrier_on_the_curves_eV": {"HSE06": 0.01, "DD-r²SCAN": 0.02, "HISS": 0.0, "r²SCAN": 0.02}, "Marcus's_barrier_eV": {"HSE06": 0.02, "DD-r²SCAN": 0.01, "HISS": 0.0, "r²SCAN": 0.02}, "emitted_light_eV": {"DD-r²SCAN": 0.4}, "absorbed_light_that_frees_the_carrier_eV": {"HSE06": 2.28, "DD-r²SCAN": 3.09, "HISS": 3.04, "r²SCAN": 0.64}, "doubts_on_the_cross_section": "A value over 2.1e-14 cm² passes what s-wave scattering allows at 300 K, so it only shows that the capture is very fast.", "direct_multiphonon_cross_section_at_300_K_cm²": {"HSE06": 5.4e-14, "DD-r²SCAN": 5.2e-14, "HISS": 8.1e-14}, "its_range_among_the_hybrids_in_decades": 0.2, "in_HSE06": {"coupling_eV_per_u½Å": 0.0083, "coupling_taken_at": "Sn_In–v_Zn(0)", "Sommerfeld_factor_at_300_K": 18.0, "coefficient_at_300_K_cm³_per_s": 4.4e-07, "cross_section_cm²": {"150 K": 1.2e-13, "450 K": 3.4e-14}, "its_activation_energy_near_300_K_eV": -0.03}}, "agreement_between_methods": {"the_level_lies": {"in the gap's lower half": "HSE06, DD-r²SCAN, HISS and r²SCAN"}, "the_lower_barrier_on_the_curves_is": {"the hole's": "HSE06, DD-r²SCAN, HISS and r²SCAN"}, "the_electron's_capture_is": {"inverted": "HSE06, DD-r²SCAN, HISS and r²SCAN"}, "the_hole's_capture_is": {"inverted": "HSE06, DD-r²SCAN and HISS", "not inverted": "r²SCAN"}, "range_of_λ_among_the_hybrids_as_percent_of_its_mean": 28}, "atoms_in_HSE06": {"orbital_that_takes_the_carrier": "By Löwdin's projections at x = 0.5 and one k-point, which can make like atoms differ, it has 71% on O2 (mostly p) and 9% on O11 (mostly p), and 3% on the half of the atoms that is furthest from the defect.", "bonds_and_near_distances_that_change_most_Å_from_0_to_-1": ["Ga1–O2 2.420 → 1.965", "O1–O2 3.129 → 3.307", "Ga1–O15 1.878 → 2.042", "Zn1–O2 1.993 → 1.913", "O11–Zn2 2.024 → 1.945", "Ga2–O2 1.888 → 1.817", "Ga3–O16 2.173 → 2.238", "O10–O2 2.952 → 2.890", "O1–O10 4.574 → 4.632"], "shortest_distances_between_a_vacancy's_neighbours_Å": ["O–O 2.83 → 2.87 (2.72 in the perfect crystal)", "O–O 2.95 → 2.89 (2.72 in the perfect crystal)", "O–O 3.11 → 3.16 (2.92 in the perfect crystal)", "O–O 3.21 → 3.20 (2.97 in the perfect crystal)", "O–O 3.21 → 3.22 (3.07 in the perfect crystal)", "O–O 3.13 → 3.31 (3.07 in the perfect crystal)"], "columns": "atom | place at x = 0, in Å from the defect's middle | move to x = 1, in Å | moments at x = 0 and 1, in μB | Bader charges likewise", "nearest_atoms": ["Sn1 | 0.00 0.94 -1.48 | 0.00 0.00 0.00 | 0.00 0.00 | 2.54 2.54", "O1 | -0.01 -0.87 -0.58 | -0.03 0.01 0.00 | 0.01 0.00 | -1.25 -1.26", "O2 | 1.79 -1.88 1.77 | 0.01 -0.03 0.18 | 0.81 0.00 | -0.77 -1.31", "O3 | 0.06 1.07 1.97 | -0.01 0.02 0.01 | 0.00 0.00 | -1.31 -1.31", "O4 | -1.60 1.85 -0.53 | 0.00 0.00 0.01 | 0.00 0.00 | -1.31 -1.31", "O5 | 1.61 0.10 -2.52 | 0.00 -0.01 0.02 | 0.00 0.00 | -1.32 -1.32", "O6 | 0.02 2.77 -2.49 | 0.00 0.00 0.00 | 0.00 0.00 | -1.31 -1.31", "O7 | 1.58 1.87 -0.40 | -0.01 0.01 0.01 | 0.00 0.00 | -1.33 -1.34", "O8 | -1.83 -2.00 1.81 | -0.01 0.00 0.00 | 0.00 0.00 | -1.32 -1.32", "O9 | -1.59 0.07 -2.63 | -0.01 0.00 0.00 | 0.00 0.00 | -1.34 -1.34", "O10 | 0.11 -0.91 3.99 | -0.01 0.02 0.06 | 0.00 0.00 | -1.32 -1.33", "Ga1 | 1.65 -1.85 4.19 | 0.04 0.00 -0.27 | 0.01 0.00 | 1.98 2.00", "Zn1 | 1.62 -3.84 1.46 | 0.00 0.08 0.03 | 0.01 0.00 | 1.37 1.35", "Ga2 | 3.36 -0.87 1.50 | -0.08 -0.06 0.07 | 0.01 0.00 | 1.99 1.98", "O11 | 3.22 -0.99 3.66 | 0.11 0.09 0.11 | 0.07 0.00 | -1.30 -1.34", "O12 | 1.73 -3.70 3.79 | -0.01 -0.09 0.09 | 0.03 0.00 | -1.32 -1.34", "O13 | -1.70 -3.86 3.75 | 0.00 0.00 0.00 | 0.00 0.00 | -1.34 -1.34", "Zn2 | 3.35 0.98 4.13 | 0.01 0.03 0.02 | 0.00 0.00 | 1.35 1.35", "O14 | -1.63 -1.87 6.04 | -0.02 -0.02 -0.02 | 0.00 0.00 | -1.30 -1.30", "O15 | 1.72 -1.90 6.06 | 0.02 -0.01 -0.11 | 0.00 0.00 | -1.34 -1.32", "O16 | 0.00 -2.84 12.31 | 0.00 0.01 0.02 | 0.00 0.00 | -1.34 -1.34", "Ga3 | 0.01 -2.82 10.14 | 0.00 0.01 -0.05 | 0.00 0.00 | 1.99 1.98"]}, "curves_in_HSE06": {"columns": "x | Q in u½Å | the cell's energy in eV above its own minimum, of Sn_In–v_Zn(0) | of Sn_In–v_Zn(-1). Brackets mark a point that the curve leaves out, as one charge's electrons are changing their state there or before it, and a dash one that wasn't obtained.", "points": ["-1.57 | -6.28 | 2.623 | (6.092)", "-1.19 | -4.75 | 1.421 | 4.512", "-0.81 | -3.22 | 0.621 | 3.209", "-0.41 | -1.64 | 0.152 | 2.097", "0.00 | 0.00 | 0.000 | 1.167", "0.25 | 1.00 | 0.053 | 0.710", "0.50 | 2.00 | 0.207 | 0.345", "0.75 | 3.00 | 0.445 | 0.096", "1.00 | 4.00 | (0.562) | 0.000", "1.31 | 5.25 | (0.779) | 0.198", "1.53 | 6.11 | (1.233) | 0.647", "1.74 | 6.95 | (2.044) | 1.456", "1.93 | 7.72 | (3.256) | 2.669"]}, "host_crystal": {"primitive_cell_Å": ["6.6346 0.0248 0.0275", "-1.6479 2.8543 0.0000", "1.6985 0.9806 8.6074"], "supercell_matrix": [[-2, -3, 1], [0, 3, -1], [-1, -3, -1]], "nearest_image_Å": 13.2, "means_over_directions_in_r²SCAN": {"optical_permittivity": 4.05, "static_permittivity": 11.9, "mean_longitudinal_optical_phonon_meV": 70}, "masses_of_one_band_and_valley_in_HSE06": {"electron": {"density_of_states": 0.25, "harmonic_mean": 0.25}, "hole": {"density_of_states": 2.1, "harmonic_mean": 1.7}}}, "notes_on_the_results": {"notes_with_values_in_HSE06_unless_they_name_another_method": ["Sn_In–v_Zn(0) is never the lowest charge (a negative U), by at least 0.02 eV: +1 and -1 are equal at 0.87 eV from the valence band's edge.", "In HSE06 and DD-r²SCAN the carrier changes its orbital on the defect between the minima. The curves keep to one orbital, so barriers beyond that change are less sure.", "In r²SCAN an atom ended over 0.25 Å from its start, so the values are for another structure than HSE06's."]}, "run_times": ["HSE06 relaxation and search for lower electronic states in our DFT code, 3 runs (167 atoms): 24 to 35 s each on one H100.", "HSE06 in our DFT code: both charges' relaxations, the points of both curves, and the searches for lower electronic states (167 atoms): 256 s on one H100.", "HSE06 relaxation of the perfect supercell, and band edges in the primitive cell, in our DFT code (168 atoms): 20 s on one H200.", "HSE06 electron–phonon couplings with the band edges in our DFT code (167 atoms): 185 s on one H100.", "DD-r²SCAN in our DFT code: both charges' relaxations, the points of both curves, and the searches for lower electronic states (167 atoms): 345 s on one H100.", "DD-r²SCAN relaxation of the perfect supercell, and band edges in the primitive cell, in our DFT code (168 atoms): 27 s on one H200.", "HISS in our DFT code: both charges' relaxations, the points of both curves, and the searches for lower electronic states (167 atoms): 328 s on one H100.", "HISS relaxation of the perfect supercell, and band edges in the primitive cell, in our DFT code (168 atoms): 41 s on one H200.", "r²SCAN in our DFT code: both charges' relaxations, the points of both curves, and the searches for lower electronic states (167 atoms): 1,303 s on 32 vCPUs (AMD EPYC 9755).", "r²SCAN relaxation of the perfect supercell, and band edges in the primitive cell, in our DFT code (168 atoms): 18 s on 32 vCPUs (AMD EPYC)."]}